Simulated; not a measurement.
{"material": "amorphous Si₇₉La₂₁ oxynitride with 18% N", "family": "silicate, aluminate and oxynitride glasses", "design": {"Al": 0, "Mg": 0, "Sr": 0, "La": 21, "Y": 0, "Sc": 0, "Ta": 0, "Ti": 0, "nitrogen": 18}, "nominal_atomic_percent": {"Si": 28.85, "La": 7.67, "O": 52.06, "N": 11.43}, "method": "A learned potential (a NEP fitted to r²SCAN) cooled 16 melts of about 399 atoms from 4044 K at 7 K/ps in LAMMPS. Anions were kept from pairing in the melts, and any percentage of N in the name is of the anions. The densities and neighbours are the potential's, at 300 K, over the 16 that stayed amorphous. The mean coordination counts the anions around a cation, which lie within 3.2 Å of La and 2.1 Å of Si, or 0.1 Å more for nitrogen. The neighbours are counted in the same way. The rest are means over small cells, which the potential quenched faster. r²SCAN in the DFT code relaxed the atoms without spin, in a cell whose volume the potential had set, and HSE06 was run on the result. A gap lies between a cell's highest filled and lowest empty levels at Γ, so tail and defect states count. The formation energy is from the elements' crystals and O₂ and N₂ molecules, with no correction. The quench is many orders of magnitude faster than any real melt's, and the glass has no hydrogen or pores, so a deposited film may be denser or lighter. This composition may crystallise, unmix or lose nitrogen when it is really melted.", "check_against_measurements": {"summary": "This method's density was compared with 56 measurements on bulk silicate, aluminate and oxynitride glasses, of which 23 were new after the potential's last refit. It was 4% low on average and 11% low at worst, in the only glass with Ta, and a change between two glasses was off by 3.7% (root mean square). Only one glass had Ti, and every one with nitrogen also had Mg, Sr, Sc, Y or La. The number density is the same quantity over the known mean mass, so it has the same errors. No deposited film was compared, and nor was any gap, formation energy or coordination number.", "properties": {"density": {"bar": "met", "least_change_taken_as_resolved": "8%"}, "number density": {"bar": "met", "least_change_taken_as_resolved": "8%"}}}, "density_g_per_cm3": {"mean": 3.36, "standard_error": 0.013}, "atoms_per_nm3": {"mean": 70.567, "standard_error": 0.24}, "mean_coordination": {"mean": 4.6, "standard_error": 0.01}, "formation_energy_ev_per_atom": {"mean": -2.699, "standard_error": 0.018}, "r2scan_gap_ev": {"mean": 3.434, "standard_error": 0.245}, "hse06_gap_ev": {"mean": 4.694, "standard_error": 0.184}, "each_glass_density_g_per_cm3": [3.345, 3.34, 3.351, 3.312, 3.349, 3.446, 3.348, 3.289, 3.367, 3.456, 3.302, 3.398, 3.433, 3.374, 3.353, 3.303], "neighbours": {"La": {"O": {"number": 5.816, "distance_angstrom": 2.585}, "N": {"number": 1.018, "distance_angstrom": 2.667}}, "Si": {"O": {"number": 3.01, "distance_angstrom": 1.64}, "N": {"number": 0.997, "distance_angstrom": 1.721}}}, "small_cells": {"asked": 6, "relaxed": 6, "with_hse06": 6, "whose_relaxation_ended_early": 0, "with_crystalline_order": 0}, "run_times": ["a learned potential's quench at 7 K/ps in LAMMPS, 4 melts to a run, 4 runs (397 to 400 atoms): 2,753 to 5,199 s each on 4 vCPUs (AMD EPYC, Intel Xeon).", "a learned potential's quench of 6 small cells in LAMMPS (82 atoms): 166 s on 4 vCPUs (Intel Xeon).", "r²SCAN relaxation, 6 runs (80 to 82 atoms): 24 to 63 s each on 16 vCPUs (AMD EPYC, Intel Xeon).", "r²SCAN single point, 6 runs (80 to 82 atoms): 7 to 21 s each on 16 vCPUs (AMD EPYC, Intel Xeon).", "HSE06 single point, 6 runs (80 to 82 atoms): 15 to 36 s each on 16 vCPUs (AMD EPYC, Intel Xeon)."]}